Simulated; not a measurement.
{"formula": "Ca5Au4Bi", "space_group": "P4/mmm", "property": "Bader charges", "method": {"name": "r²SCAN, with Bader's analysis of the density", "program": "our DFT code", "known_error": "In our tests on over 100 crystals, our DFT code's and VASP's mean charges of an element differed by 0.01 e in the median, and by about 0.3 e at most, in perchlorates, where our DFT code's match a calculation with all the electrons."}, "notes": ["Sites are numbered by element in the order of the structure's list, and are given only where an element's atoms differ by 0.05 e or more.", "A Bader charge is not an oxidation state: in a salt it's usually smaller, and in an alloy it also counts how the atoms share the space.", "Our own script averages the atoms' charges, and gives any maximum of the density on a bond between two like atoms of a non-metal or metalloid to those atoms.", "Electrons between the atoms, as in an electride, count as an atom's unless the density has a maximum there.", "The values leave out spin–orbit coupling."], "structure": {"cell": {"a": 3.664, "c": 18.492}, "sites": [["Ca", "1a", 0, 0, 0], ["Ca", "2g", 0, 0, 0.1915], ["Ca", "2g", 0, 0, 0.3819], ["Au", "2h", 0.5, 0.5, 0.0946], ["Au", "2h", 0.5, 0.5, 0.2861], ["Bi", "1d", 0.5, 0.5, 0.5]], "relaxed_in": "r²SCAN", "starting_structure": "a calculated one from the Alexandria database"}, "values": {"mean_charges_e": {"Ca": 1.38, "Au": -1.42, "Bi": -1.22}, "charges_of_unlike_sites_e": {"Au1": -1.39, "Au2": -1.46}, "mean_basin_volumes_Å3": {"Ca": 14.1, "Au": 33.9, "Bi": 41.9}}, "ground_state": {"method": "r²SCAN", "program": "our DFT code", "energy_above_hull_meV_per_atom": 81, "magnetic_order": "none"}, "run_times": {"this_property": ["Our DFT code, r²SCAN single point with Bader charges (10 atoms, 392 k-points): 30 s on 4 vCPUs (AMD EPYC)."]}}